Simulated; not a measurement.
{"material": "HfO2 with Gd on 6.25% of the cation sites and compensating vacancies on 1.56% of the O sites, as a (111) film at 0% biaxial strain", "wanted": "its permittivity, stiffness and piezoelectric constants", "series": ["Fluorite oxides with 2 Gd on cation sites and 1 anion vacancy, in a cell of 32 formula units, as a (111) film at 0% strain: the host changes", "HfO2 with 2 X on cation sites and 1 anion vacancy, in a cell of 32 formula units, as a (111) film at 0% strain: the element X changes", "HfO2 with 2n Gd on cation sites and n anion vacancies, in a cell of 32 formula units, as a (111) film at 0% strain: the number n changes", "HfO2 with 2 Gd on cation sites and 1 anion vacancy, in a cell of 32 formula units, as a (111) film: the strain changes"], "method": "Plane-wave PAW DFT in our DFT code, at 0 K, in a neutral periodic cell of 32 formula units, Hf30Gd2O63, with a smooth cutoff centred at 570 eV (510 in HSE06). Structures were searched with the learned potential PET-MAD, and relaxed on the forces of r²SCAN+rVV10. The cations are in one fixed quasi-random arrangement. Vacancies and guest anions are on the lowest sites that a search of each stress-free phase found. The search for the tetragonal phase leans against forms in which Hf and Zr lose their eighth bond, so such a form can lie lower. The film is a bulk cell with no surfaces, whose plane is held at this strain from the same composition's stress-free polar phase (positive is tensile). It can stretch and shear out of that plane. The other phases are clamped to that plane, each in the lowest of the orientations that fit it best. One that wasn't found may last in an orientation that fits less well. The 4f shell of Gd is held in the core. Values in r²SCAN, PBEsol and LDA are each relaxed again in that functional, on its own lattice. Gaps are between the last filled and the first empty level on four k-points that include Γ, after a search for lower electronic states, and HSE06's are on the r²SCAN+rVV10 structures. Optical permittivities and Born charges are by perturbation theory, on k-points that our DFT code refines. The ions' harmonic response, the stiffness and the Berry phases are by finite differences on the k-point (¼, ¼, ¼).", "definitions": "Permittivities are relative and at fixed strain, stiffnesses are at fixed field, and piezoelectric constants are the proper ones. All are those of one domain, with no part from moving walls, hopping defects or a change of phase. Axes 1, 2 and 3 are x, y and z, which lie along or near each cell's a, b and c. In the polar phase a is the long axis, and c points along the polarisation as counted from the fluorite structure. The tetragonal phase has a cell like the fluorite's, and its fourfold axis is that of its largest shift, which is usually a. d33f is along the normal of the film, with the plane across it clamped. A mean is a third of the trace. Stiffnesses are the slopes of the stress in the strained state, and C13 is that of σ3. The effective polar frequency is that at which one vibration with all the Born charges' strength would give the ions' part of the permittivity. The shifts are means along axis 3, for a field or a strain along it, and linearity is tested only there. Coordinations are Hoppe's effective ones.", "known_errors": ["Mean errors of r²SCAN+rVV10 against measurements at room temperature, with marks that were set beforehand: monoclinic and polar fluorites' static permittivity, 17% on 4 values (mark 25%); bulk yttria-stabilised zirconia's static permittivity, 21% on 4 values (mark 20%) and 44% on 1 change with doping, which misses; doped tetragonal and cubic films' static permittivity, 41% on 6 values (mark 25%), which misses; yttria-stabilised zirconia's optical permittivity, 9% on 1 value (mark 10%).", "For HfO2 and its alloys alone, the sizes were off by these amounts: static permittivity −31 to +145% (8 values).", "For ZrO2 and its alloys alone, the sizes were off by these amounts: static permittivity −11 to +27% (6 values); optical permittivity +9% (1 value).", "Laboratories differ by up to about half on these permittivities. Stiffnesses, piezoelectric constants, strained films and uncompensated vacancies weren't checked against measurements.", "Against denser k-meshes, in one or two doped cells, the semilocal permittivities, stiffnesses and e33 moved by 0.2% at most, and the shears' e by under 2%, but the one k-point splits tetragonal HfO2's two equal principal values by up to 6%.", "In 16 polar cells VASP, along our DFT code's patterns of shifts, differed on average by 2.9% in the ions' part of ε33, 3.7% in e33 and 0.6% in C33.", "In 3 doped hafnias, the standard deviation between two or three quasi-random arrangements was 0 to 2% in the monoclinic phase's mean static permittivity, 1 to 5% in the polar one's, 18 to 39% in the tetragonal one's and 7 to 43% in e33.", "In 5 doped zirconias, the standard deviation between two or three quasi-random arrangements was 0 to 1% in the monoclinic phase's mean static permittivity, 1 to 10% in the polar one's, 2 to 7% in the tetragonal one's and 3 to 32% in e33."], "doubts": ["Some of these results are doubtful; see the notes after them."], "phases": {"polar orthorhombic (Pca2₁)": {"mean_static_permittivity": {"r²SCAN+rVV10": 21.3, "r²SCAN": 22.0, "PBEsol": 22.6, "LDA": 21.4}, "static_permittivity_normal_to_the_film": {"r²SCAN+rVV10": 21.1, "r²SCAN": 21.8, "PBEsol": 22.4, "LDA": 21.3}, "static_permittivity_11_22_33": {"r²SCAN+rVV10": [18.8, 22.6, 22.4], "r²SCAN": [19.3, 23.5, 23.1], "PBEsol": [20.0, 24.4, 23.4], "LDA": [19.0, 23.2, 22.1]}, "mean_optical_permittivity": {"r²SCAN+rVV10": 4.69, "r²SCAN": 4.66, "PBEsol": 5.08, "LDA": 5.11}, "e33_C_per_m2": {"r²SCAN+rVV10": -1.37, "r²SCAN": -1.23, "PBEsol": -1.27, "LDA": -1.41}, "e31_C_per_m2": {"r²SCAN+rVV10": -1.4, "r²SCAN": -1.65, "PBEsol": -1.34, "LDA": -1.06}, "e32_C_per_m2": {"r²SCAN+rVV10": -1.43, "r²SCAN": -1.42, "PBEsol": -1.36, "LDA": -1.33}, "e15_C_per_m2": {"r²SCAN+rVV10": -0.2, "r²SCAN": -0.27, "PBEsol": -0.19, "LDA": -0.11}, "e24_C_per_m2": {"r²SCAN+rVV10": 0.61, "r²SCAN": 0.6, "PBEsol": 0.66, "LDA": 0.69}, "d33f_pm_per_V": {"r²SCAN+rVV10": -2.08, "r²SCAN": -2.25, "PBEsol": -1.92, "LDA": -1.6}, "C11_C22_C33_GPa": {"r²SCAN+rVV10": [384, 393, 388], "r²SCAN": [362, 392, 390], "PBEsol": [367, 377, 373], "LDA": [403, 396, 387]}, "C23_C13_C12_GPa": {"r²SCAN+rVV10": [129, 117, 151], "r²SCAN": [128, 108, 141], "PBEsol": [126, 116, 147], "LDA": [135, 132, 165]}, "C44_C55_C66_GPa": {"r²SCAN+rVV10": [92, 86, 124], "r²SCAN": [90, 80, 119], "PBEsol": [85, 79, 117], "LDA": [89, 88, 126]}, "gap_eV": {"r²SCAN+rVV10": 3.8, "r²SCAN": 3.88, "PBEsol": 3.4, "LDA": 3.35, "HSE06": 4.91}, "lattice_constants_A": {"r²SCAN+rVV10": [5.246, 5.038, 5.082], "r²SCAN": [5.262, 5.052, 5.098], "PBEsol": [5.242, 5.038, 5.08], "LDA": [5.194, 4.998, 5.035]}, "what_explains_them_in_r²SCAN+rVV10": {"volume_per_cation_site_A3": 33.58, "density_g_per_cm3": 10.318, "by_element": {"Gd": {"coordination": 6.4, "bond_A": 2.291, "bader_charge_e": 2.2, "mean_born_charge_e": 4.02, "shift_against_O_pm_per_MV_per_cm": 0.96, "shift_against_O_pm_per_percent_of_strain": -1.89}, "Hf": {"coordination": 6.7, "bond_A": 2.129, "bader_charge_e": 2.73, "mean_born_charge_e": 5.17, "shift_against_O_pm_per_MV_per_cm": 0.73, "shift_against_O_pm_per_percent_of_strain": -0.98}, "O": {"coordination": 3.4, "bond_A": 2.134, "bader_charge_e": -1.37, "mean_born_charge_e": -2.59}}, "mean_stress_in_the_plane_GPa": 0.2, "anions'_mean_polar_shift_A": 0.273, "vacancies'_and_guest_anions'_sites": [{"what": "anion vacancy", "bonded_sites": ["Gd", "Hf", "Hf"], "nearest_dopant_A": 2.0}], "effective_polar_frequency_per_cm": 302, "ions'_part_of_the_permittivity_33": {"linear": 17.7, "between fields of ±1 MV/cm": 17.7}, "with_the_ions_clamped": {"e33_C_per_m2": 0.58, "C33_GPa": 441}, "ions'_part_of_e33_C_per_m2": {"linear": -1.95, "between strains of ±0.5%": -1.95}}}, "tetragonal (P4₂/nmc)": {"orientation": "It has its fourfold axis at about 55° to the film's normal.", "mean_static_permittivity": {"r²SCAN+rVV10": 33.1, "r²SCAN": 30.3, "PBEsol": 34.8, "LDA": 31.3}, "static_permittivity_normal_to_the_film": {"r²SCAN+rVV10": 29.5, "r²SCAN": 28.7, "PBEsol": 31.2, "LDA": 29.2}, "static_permittivity's_principal_values": {"r²SCAN+rVV10": [21.4, 32.5, 45.3], "r²SCAN": [21.2, 30.4, 39.3], "PBEsol": [22.7, 34.3, 47.4], "LDA": [21.9, 32.4, 39.7]}, "mean_optical_permittivity": {"r²SCAN+rVV10": 4.7, "r²SCAN": 4.65, "PBEsol": 5.1, "LDA": 5.14}, "gap_eV": {"r²SCAN+rVV10": 4.96, "r²SCAN": 4.85, "PBEsol": 4.39, "LDA": 4.35, "HSE06": 6.14}, "lattice_constants_A": {"r²SCAN+rVV10": [5.095, 5.08, 5.167], "r²SCAN": [5.102, 5.093, 5.219], "PBEsol": [5.092, 5.079, 5.163], "LDA": [5.05, 5.039, 5.105]}, "share_of_Hf_and_Zr_with_eight_bonds_of_those_that_vacancies_allow": {"r²SCAN+rVV10": 0.5, "r²SCAN": 0.19, "PBEsol": 0.53, "LDA": 0.53}, "what_explains_them_in_r²SCAN+rVV10": {"angles_deg": [88.5, 90.7, 91.3], "volume_per_cation_site_A3": 33.42, "density_g_per_cm3": 10.369, "by_element": {"Gd": {"coordination": 7.6, "bond_A": 2.341, "bader_charge_e": 2.22, "mean_born_charge_e": 4.04, "shift_against_O_pm_per_MV_per_cm": 0.6}, "Hf": {"coordination": 6.6, "bond_A": 2.135, "bader_charge_e": 2.73, "mean_born_charge_e": 5.21, "shift_against_O_pm_per_MV_per_cm": 0.68}, "O": {"coordination": 3.4, "bond_A": 2.145, "bader_charge_e": -1.37, "mean_born_charge_e": -2.61}}, "mean_stress_in_the_plane_GPa": 0.3, "anions'_mean_tetragonal_shift_along_a_b_c_A": [0.01, 0.06, 0.24], "vacancies'_and_guest_anions'_sites": [{"what": "anion vacancy", "bonded_sites": ["Hf", "Hf", "Hf", "Hf"], "nearest_dopant_A": 4.1}], "effective_polar_frequency_per_cm": 231, "ions'_part_of_the_permittivity_33": {"linear": 16.9, "between fields of ±1 MV/cm": 16.9}}}, "monoclinic (P2₁/c)": {"orientation": "It has its long axis (when stress-free) at about 55° to the film's normal, its twofold axis at about 55° to the film's normal and the normal within its acute angle.", "mean_static_permittivity": {"r²SCAN+rVV10": 25.1, "r²SCAN": 25.0, "PBEsol": 24.7, "LDA": 25.3}, "static_permittivity_normal_to_the_film": {"r²SCAN+rVV10": 22.6, "r²SCAN": 22.6, "PBEsol": 22.7, "LDA": 23.5}, "static_permittivity's_principal_values": {"r²SCAN+rVV10": [16.2, 22.8, 36.2], "r²SCAN": [16.2, 23.1, 35.6], "PBEsol": [16.9, 23.2, 34.1], "LDA": [17.3, 23.1, 35.4]}, "mean_optical_permittivity": {"r²SCAN+rVV10": 4.52, "r²SCAN": 4.49, "PBEsol": 4.89, "LDA": 4.94}, "gap_eV": {"r²SCAN+rVV10": 4.46, "r²SCAN": 4.52, "PBEsol": 4.01, "LDA": 3.94, "HSE06": 5.58}, "lattice_constants_A": {"r²SCAN+rVV10": [5.082, 5.176, 5.375], "r²SCAN": [5.091, 5.195, 5.407], "PBEsol": [5.08, 5.179, 5.382], "LDA": [5.042, 5.127, 5.306]}, "what_explains_them_in_r²SCAN+rVV10": {"angles_deg": [85.3, 88.6, 90.3], "volume_per_cation_site_A3": 35.22, "density_g_per_cm3": 9.839, "by_element": {"Gd": {"coordination": 6.6, "bond_A": 2.315, "bader_charge_e": 2.22, "mean_born_charge_e": 3.97, "shift_against_O_pm_per_MV_per_cm": 0.56}, "Hf": {"coordination": 6.2, "bond_A": 2.115, "bader_charge_e": 2.73, "mean_born_charge_e": 5.16, "shift_against_O_pm_per_MV_per_cm": 0.53}, "O": {"coordination": 3.2, "bond_A": 2.125, "bader_charge_e": -1.37, "mean_born_charge_e": -2.58}}, "mean_stress_in_the_plane_GPa": 3.2, "vacancies'_and_guest_anions'_sites": [{"what": "anion vacancy", "bonded_sites": ["Hf", "Hf", "Hf"], "nearest_dopant_A": 3.6}], "effective_polar_frequency_per_cm": 267, "ions'_part_of_the_permittivity_33": {"linear": 13.0, "between fields of ±1 MV/cm": 13.0}}}}, "r²SCAN+rVV10_structure_of_the_polar_phase": {"cell_A": [[10.492, 0.004, 0.012], [-0.01, 10.077, 0.012], [-0.01, 0.004, 10.164]], "fractional_positions": {"Gd": "0.9893 0.9963 0.9969; 0.7623 0.4922 0.7452", "Hf": "0.9844 0.9908 0.5011; 0.0190 0.7549 0.7481; 0.0193 0.7578 0.2492; 0.9850 0.4900 0.9997; 0.9844 0.4904 0.4970; 0.0152 0.2589 0.7498; 0.0175 0.2615 0.2517; 0.7654 0.9864 0.7455; 0.7679 0.9950 0.2545; 0.7395 0.7684 0.0184; 0.7356 0.7602 0.4963; 0.7667 0.4910 0.2497; 0.7333 0.2577 0.0016; 0.7338 0.2554 0.4981; 0.4835 0.9917 0.9978; 0.4824 0.9935 0.4968; 0.4982 0.7640 0.7414; 0.5149 0.7586 0.2485; 0.4857 0.4895 0.0042; 0.4866 0.4873 0.5036; 0.5156 0.2541 0.7511; 0.5164 0.2587 0.2503; 0.2604 0.9923 0.7500; 0.2665 0.9919 0.2486; 0.2351 0.7556 0.9993; 0.2325 0.7577 0.4976; 0.2682 0.4873 0.7504; 0.2687 0.4914 0.2529; 0.2332 0.2622 0.0043; 0.2336 0.2573 0.5001", "O": "0.8557 0.8431 0.8704; 0.8833 0.8505 0.6242; 0.8691 0.8560 0.3771; 0.8775 0.8499 0.1340; 0.9391 0.5915 0.8224; 0.8236 0.5928 0.5519; 0.9370 0.5867 0.3111; 0.8115 0.5870 0.0578; 0.8733 0.3427 0.8791; 0.8844 0.3519 0.6213; 0.8660 0.3556 0.3748; 0.8834 0.3593 0.1277; 0.9295 0.0853 0.7962; 0.8113 0.0822 0.5618; 0.9349 0.0915 0.3210; 0.8091 0.0948 0.0801; 0.6145 0.8608 0.8746; 0.6278 0.8902 0.6247; 0.6150 0.8925 0.3756; 0.6317 0.9015 0.1274; 0.5839 0.6456 0.5951; 0.6851 0.6629 0.3169; 0.5718 0.6584 0.0707; 0.6120 0.3865 0.8790; 0.6269 0.3804 0.6194; 0.6184 0.3966 0.3737; 0.6334 0.3935 0.1266; 0.6782 0.1471 0.8273; 0.5667 0.1532 0.5726; 0.6803 0.1602 0.3221; 0.5611 0.1610 0.0707; 0.3627 0.8564 0.8720; 0.3784 0.8575 0.6195; 0.3654 0.8548 0.3716; 0.3876 0.8556 0.1211; 0.4497 0.5902 0.8251; 0.3267 0.5954 0.5765; 0.4363 0.5922 0.3267; 0.3213 0.5911 0.0743; 0.3668 0.3555 0.8758; 0.3831 0.3536 0.6262; 0.3693 0.3560 0.3778; 0.3824 0.3550 0.1278; 0.4322 0.0845 0.8175; 0.3155 0.0905 0.5708; 0.4335 0.0904 0.3201; 0.3167 0.0880 0.0676; 0.1218 0.8834 0.8669; 0.1329 0.8943 0.6210; 0.1166 0.8947 0.3746; 0.1421 0.8861 0.1288; 0.1907 0.6543 0.8194; 0.0715 0.6566 0.5697; 0.1845 0.6580 0.3222; 0.0657 0.6614 0.0674; 0.1194 0.3939 0.8763; 0.1354 0.3943 0.6268; 0.1195 0.3947 0.3762; 0.1354 0.4041 0.1275; 0.1778 0.1551 0.8279; 0.0669 0.1609 0.5679; 0.1857 0.1603 0.3211; 0.0718 0.1750 0.0790"}}, "notes_on_the_results": {"doubts": ["In every method the tetragonal cell has distorted with the cell's own period, and only 19 to 53% of the Hf and Zr that could have eight bonds keep them. That can halve its permittivity.", "In every method the monoclinic cell lies 31 to 39% of the way from the pure phase to the tetragonal phase, so its permittivity can be far from an undistorted one's."]}, "run_times": ["one phase's search with PET-MAD, and its r²SCAN+rVV10 relaxations in our DFT code, 3 runs (95 atoms): 1,047 to 1,539 s each on 4 vCPUs (AMD EPYC).", "one phase's search with PET-MAD, and its r²SCAN+rVV10 relaxations in our DFT code, 3 runs (95 atoms): 1,189 to 1,769 s each on 8 vCPUs (AMD EPYC).", "one phase's r²SCAN+rVV10 relaxations in our DFT code as a clamped film, with starts and steps from PET-MAD, 3 runs (95 atoms): 266 to 552 s each on 8 vCPUs (Intel Xeon).", "r²SCAN+rVV10 relaxations and responses to fields and strains, for 3 phases, in our DFT code (95 atoms): 7,294 s on 16 vCPUs (Intel Xeon).", "the phases relaxed again in r²SCAN, in our DFT code, with steps from PET-MAD (95 atoms): 426 s on 8 vCPUs (Intel Xeon).", "r²SCAN relaxations and responses to fields and strains, for 3 phases, in our DFT code (95 atoms): 2,701 s on 16 vCPUs (Intel Xeon).", "the phases relaxed again in PBEsol, in our DFT code, with steps from PET-MAD (95 atoms): 497 s on 8 vCPUs (Intel Xeon).", "PBEsol relaxations and responses to fields and strains, for 3 phases, in our DFT code (95 atoms): 1,870 s on 16 vCPUs (AMD EPYC).", "the phases relaxed again in LDA, in our DFT code, with steps from PET-MAD (95 atoms): 172 s on 8 vCPUs (Intel Xeon).", "LDA relaxations and responses to fields and strains, for 3 phases, in our DFT code (95 atoms): 3,954 s on 16 vCPUs (Intel Xeon).", "HSE06 single points in our DFT code, with a search for lower electronic states (95 atoms): 3,088 s on 16 vCPUs (Intel Xeon)."]}